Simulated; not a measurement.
{"formula": "KVBr4", "space_group": "P-1", "property": "effective masses", "method": {"name": "r²SCAN+U+rVV10 without spin–orbit coupling or phonons, as the bare bands' conductivity masses, averaged over each edge's carriers at 300 K", "program": "The DFT code and BoltzTraP2 26.3.1"}, "notes": ["A carrier's mass is the harmonic mean over directions.", "The distance to the next band is the least at one k-point, among the states within 0.1 eV of the edge.", "A density-of-states mass is that of one band with both spins which would hold as many carriers.", "The moments are held in their order, which a real crystal may have lost at 300 K. Another order, even of nearly the same energy, can halve or double a heavy mass.", "These masses can depend strongly on the U, and with the same U two codes differed by a quarter in one of our tests. Real carriers in such a crystal may hop as small polarons, which are left out.", "Coordinates of k are in the reciprocal axes of the conventional cell.", "The remaining notes are on the crystal's structure and ground state.", "In our tests on five chlorides and bromides, the gap in r²SCAN with a U was up to 1.5 eV too narrow.", "r²SCAN+U+rVV10 can choose the wrong magnetic order, or give one to a crystal that really has none.", "With a U, an order of the d orbitals can distort a crystal far more than it really does."], "caution": "Some of these results are doubtful; see the notes after them.", "structure": {"cell": {"a": 3.877, "b": 6.351, "c": 8.033, "alpha": 107.75, "beta": 90.2, "gamma": 106.91}, "sites": [["K", "1a", 0, 0, 0], ["V", "1f", 0.5, 0, 0.5], ["Br", "2i", 0.1221, 0.2369, 0.4234], ["Br", "2i", 0.3665, 0.7245, 0.192]], "relaxed_in": "r²SCAN+U+rVV10 (U = 1 eV on V)", "starting_structure": "a calculated one from the Alexandria database"}, "values": {"electron_mass_mₑ": 11, "electron_masses_by_direction_mₑ": {"at 31° from [1−11]": 7.3, "along [011]": 13, "at 20° from [110]": 20}, "electron_mass_within_layers_mₑ": 10, "electron_density_of_states_mass_mₑ": 7.3, "effective_density_of_conduction_states_at_300_K_per_cm3": 5e+20, "conduction_bottom_at": "near k = (0.39, −0.51, 0.61)", "distance_to_the_next_conduction_band_of_its_spin_eV": 0.86, "distance_to_the_conduction_bottom_of_the_other_spin_eV": 1.29, "hole_mass_mₑ": 3.0, "hole_masses_by_direction_mₑ": {"at 3° from a": 1.6, "at 5° from the normal to the ab plane": 3.8, "at 18° from b": 9.3}, "hole_mass_within_layers_mₑ": 2.3, "hole_density_of_states_mass_mₑ": 2.6, "effective_density_of_valence_states_at_300_K_per_cm3": 1.1e+20, "valence_top_at": "near k = (0.02, −0.2, 0.56)", "distance_to_the_next_valence_band_of_its_spin_eV": 0.21, "distance_to_the_valence_top_of_the_other_spin_eV": 0.31}, "ground_state": {"method": "r²SCAN+U+rVV10", "program": "dft", "energy_above_hull_meV_per_atom": 51, "magnetic_order": "ferromagnetic", "kind_of_order_is_decided_in_this_method": false}, "notes_on_the_results": {"notes": ["HSE06 puts the conduction bottom near k = (0.33, 0.25, −0.42), so the electrons' masses may differ from these.", "HSE06 puts the valence top at Γ, so the holes' masses may differ from these.", "The gap of these bands, 1.13 eV, is well under HSE06's, 2.41, but HSE06 can overstate the gaps of such compounds, so either may be the nearer.", "The remaining notes are on the crystal's structure and ground state.", "The crystal's relaxation began in space group C2/m with 6 atoms in the primitive cell, and didn't keep that symmetry.", "The magnetic order is undecided, since the lowest states are too close to rank with confidence.", "The gap depends on the order: in r²SCAN+U+rVV10 and on the same k-points, another state, with opposed spins and no net moment, has a gap that is 0.08 eV wider."], "on_the_method": {"known_error": "We have no test on magnets or on bands as narrow as its electrons', whose masses depend strongly on the functional and the U, and whose real carriers often hop as small polarons."}}, "run_times": {"this_property": ["r²SCAN+U+rVV10 single point with band energies, 5 runs (6 atoms, 240 k-points, spin-polarised): from 14 s (bands at 2 k-points) to 26 s (bands at 320 k-points) on 16 vCPUs (Intel Xeon), summing to 1.7 min.", "BoltzTraP2, band interpolation and Boltzmann transport (6 atoms, 6 bands, 446 irreducible k-points): 6 s on 4 vCPUs (AMD EPYC).", "Together these used 28 vCPU-minutes."]}}